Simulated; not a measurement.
{"formula": "LiScS2", "space_group": "R-3m", "property": "phonon spectrum", "method": {"name": "harmonic phonons by finite displacements in r²SCAN", "program": "The DFT code for the forces and phonopy 4.13 for the interpolation, with our own scripts for the force constants and sums", "known_error": "In our tests of r²SCAN on insulators without moments, the highest optical frequency at Γ, without any longitudinal shift, was typically 1.3% from the measured one (91 crystals) and the entropy at 298 K 1.2% (62), with nine in ten within about 6 and 4%, but one soft polar mode was 30% too low."}, "notes": ["The force constants are from frozen waves at 8 distinct wavevectors, on a superlattice that is at least 14 Å across.", "The LO–TO splitting is from Born charges and ε∞ found by perturbation theory with r²SCAN.", "The optical frequencies at Γ are without the shift of the longitudinal modes.", "The sums over the modes are given whether or not the crystal survives to each temperature, and leave out anharmonicity and thermal expansion.", "An instability between the calculated wavevectors could be missed, as could a weak one to a uniform strain.", "The Debye temperature is that of a Debye spectrum with the same mean frequency, and can lie far from the usual one, which rests on the sound waves.", "The dispersion's lines are in the reciprocal axes of the conventional cell, and run from Γ up to the wave that doubles the primitive cell. A point with * is interpolated, which is least sure for the lowest branches, and can make a real mode imaginary. At ζ = 0 the longitudinal modes have their shift for that direction.", "Wavevectors q are in the reciprocal axes of the conventional cell.", "The remaining notes are on the crystal's structure and ground state.", "The gap in r²SCAN is typically 20 to 30% too narrow, by our tests."], "structure": {"cell": {"a": 3.691, "c": 18.228}, "sites": [["Li", "3a", 0, 0, 0], ["Sc", "3b", 0, 0, 0.5], ["S", "6c", 0, 0, 0.2466]], "relaxed_in": "r²SCAN", "starting_structure": "a calculated one from the Materials Project"}, "values": {"has_imaginary_modes": false, "highest_frequency_cm-1": 404, "optical_frequencies_at_gamma_cm-1": [180, 180, 219, 219, 228, 228, 229, 305, 372], "highest_longitudinal_frequency_at_gamma_cm-1": 404, "frequencies_at_zone_boundary_cm-1": {"q = (0, 0, 3/2)": [60, 60, 115, 162, 162, 227, 227, 229, 229, 265, 387, 395], "q = (0, 1/2, 1)": [126, 144, 187, 188, 217, 217, 224, 238, 238, 277, 308, 372], "q = (1/2, 0, 1/2)": [141, 146, 182, 211, 216, 229, 230, 235, 264, 275, 306, 327]}, "dispersion_cm-1": {"(ζ, 0, 0)": {"ζ = 0": [0, 0, 0, 180, 181, 219, 219, 228, 229, 305, 372, 404], "ζ = 3/8*": [127, 134, 181, 196, 221, 229, 231, 233, 257, 273, 289, 369], "ζ = 3/4": [97, 108, 159, 179, 206, 222, 230, 234, 253, 279, 327, 347], "ζ = 9/8*": [73, 88, 109, 164, 183, 222, 232, 233, 238, 277, 360, 388], "ζ = 3/2": [126, 144, 187, 188, 217, 217, 224, 238, 238, 277, 308, 372]}, "(ζ, ζ, 0)": {"ζ = 0": [0, 0, 0, 180, 181, 219, 219, 228, 229, 305, 372, 404], "ζ = 1/6*": [100, 124, 172, 188, 204, 224, 232, 235, 256, 288, 299, 377], "ζ = 1/4": [134, 168, 188, 202, 220, 225, 232, 251, 263, 280, 284, 340], "ζ = 1/3*": [138, 189, 189, 216, 223, 223, 244, 252, 255, 295, 299, 302], "ζ = 1/2": [126, 144, 187, 188, 217, 217, 224, 238, 238, 277, 308, 372]}, "(0, 0, ζ)": {"ζ = 0": [0, 0, 0, 180, 180, 219, 219, 228, 228, 305, 365, 402], "ζ = 3/8*": [23, 23, 41, 177, 177, 221, 221, 228, 228, 299, 369, 402], "ζ = 3/4*": [42, 42, 78, 170, 170, 224, 224, 229, 229, 285, 377, 400], "ζ = 9/8*": [55, 55, 105, 164, 164, 226, 226, 229, 229, 271, 384, 397], "ζ = 3/2": [60, 60, 115, 162, 162, 227, 227, 229, 229, 265, 387, 395]}}, "density_of_states": {"bin_width_cm-1": 25, "percent_of_modes": [0, 0, 1, 2, 5, 7, 5, 13, 13, 22, 9, 10, 4, 3, 3, 2, 0]}, "mean_frequency_cm-1": 226, "mean_frequency_by_element_cm-1": {"Li": 219, "Sc": 213, "S": 235}, "debye_temperature_of_the_mean_frequency_K": 433, "widest_gap_cm-1": 0, "zero_point_energy_meV_per_atom": 42.0, "vibrational_free_energy_meV_per_atom": {"50 K": 42, "100 K": 40, "200 K": 28, "298 K": 6, "600 K": -102, "1000 K": -304}, "vibrational_entropy_J_per_K_mol_atoms": {"50 K": 1.1, "100 K": 5.8, "200 K": 17.0, "298 K": 25.5, "600 K": 42.0, "1000 K": 54.5}, "isochoric_heat_capacity_J_per_K_mol_atoms": {"50 K": 3.1, "100 K": 11.5, "200 K": 19.9, "298 K": 22.5, "600 K": 24.3, "1000 K": 24.7}, "isochoric_specific_heat_at_298_K_J_per_g_K": 0.774, "mean_on_site_force_constant_N_per_m": {"Li": 21, "Sc": 141, "S": 113}, "rms_displacement_along_one_axis_at_298_K_Å": {"Li": 0.164, "Sc": 0.085, "S": 0.084}, "rms_displacement_along_one_axis_at_0_K_Å": {"Li": 0.108, "Sc": 0.047, "S": 0.05}, "rms_displacement_by_axis_at_298_K_Å": {"Li": {"c": 0.154, "perpendicular to c": 0.168}, "Sc": {"c": 0.096, "perpendicular to c": 0.079}, "S": {"c": 0.087, "perpendicular to c": 0.083}}}, "ground_state": {"method": "r²SCAN", "program": "dft", "energy_above_hull_meV_per_atom": 0, "magnetic_order": "none"}, "notes_on_the_results": {"notes": ["The zone's boundary is listed only where a wave doubles the cell. The softest mode there has 53% of its kinetic energy on S and 47% on Sc, and moves the atoms mostly perpendicular to c. Sc moves furthest.", "The spectrum has no gap wider than 6 cm⁻¹."]}, "run_times": {"this_property": ["r²SCAN single point, 19 runs: from 7 s (4 atoms, 512 k-points) to 33 s (8 atoms, 256 k-points) on 4 vCPUs (AMD EPYC), summing to 7.0 min.", "r²SCAN single point, 15 runs (16 atoms, 128 k-points): 10 to 20 s each on 16 vCPUs (AMD EPYC), summing to 3.6 min.", "r²SCAN DFPT permittivity and Born charges with their ground state (4 atoms, 242 k-points, 512-point k-mesh for the density and further k-points of its own for the field's response): 21 s on 4 vCPUs (Intel Xeon Platinum 8488C).", "phonopy, phonon spectrum and thermal properties from given force constants (4 atoms): 2 s on 4 vCPUs (Intel Xeon).", "phonopy, phonon density of states from given force constants (4 atoms): 2 s on 4 vCPUs (Intel Xeon).", "phonopy, phonon dispersion from given force constants (4 atoms): 1 s on 4 vCPUs (Intel Xeon).", "Together these used 88 vCPU-minutes."]}}